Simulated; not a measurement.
{"formula": "CdZn3O4", "space_group": "Pmn2_1", "property": "spin–orbit splittings at the band edges", "method": {"name": "r²SCAN with spin–orbit coupling", "program": "dft", "known_error": "In our tests on 11 semiconductors with no atom heavier than tellurium, r²SCAN's split-off energies were typically 5% under the measured ones (in Carrier and Wei, arXiv:cond-mat/0403409), while its gaps are usually too narrow, and its spin splittings have had only one test against measurement (Sakano et al., arXiv:1205.3005)."}, "notes": ["The bands, and so the gap, were made self-consistent with spin–orbit coupling, with no atom moved.", "The remaining notes are on the crystal's structure and ground state.", "The gap of an oxide of Zn, Cd, In or tetravalent Sn in r²SCAN is often half the real one."], "caution": "The crystal's structure or ground state is in some doubt; see the notes after the results.", "values": {"r²SCAN_gap_without_the_coupling_eV": 0.79, "r²SCAN_gap_with_the_coupling_eV": 0.77, "valence_top_at": "Γ", "conduction_bottom_at": "Γ", "valence_spin_splitting_meV": 0, "valence_spin_splitting_coefficient_α_eV_Å": "under 0.05", "conduction_spin_splitting_meV": 0, "conduction_spin_splitting_coefficient_α_eV_Å": "under 0.05"}, "measured": ["Measured on Zn3CdO4 (alloy, P63mc): band gap 2.46 eV (film, near-band-edge luminescence)."], "structure": {"cell": {"a": 6.656, "b": 5.757, "c": 5.339}, "sites": [["Cd", "2a", 0, 0.1636, 0], ["Zn", "2a", 0, 0.8225, 0.4986], ["Zn", "4b", 0.2485, 0.3361, 0.5005], ["O", "2a", 0, 0.1584, 0.5831], ["O", "2a", 0, 0.8025, 0.1291], ["O", "4b", 0.2325, 0.6544, 0.632]], "relaxed_in": "r²SCAN", "starting_structure": "a calculated one from the Alexandria database"}, "ground_state": {"method": "r²SCAN", "program": "dft", "energy_above_hull_meV_per_atom": 25, "magnetic_order": "none"}, "notes_on_the_results": {"notes": ["Without the coupling, the valence edge at Γ has three levels within 114 meV. With it, the second pair of levels there lies 36 meV lower than the first, and the third 131 meV lower. The closest fit to one threefold level has a split-off energy of 46 meV, with the reverse of the coupling's sign in p orbitals. That doesn't count as a value, since unrelated levels can fit so small an energy by chance.", "Without the coupling, the conduction edge isn't a threefold level that lies clear of the other bands, so it gets no split-off energy.", "Spins at the valence edge: the band's two branches lie within 1 meV of each other. Near Γ they have no splitting that is linear in k, or one with a coefficient under 0.05 eV Å.", "Spins at the conduction edge: the band's two branches lie within 1 meV of each other. Near Γ they have no splitting that is linear in k, or one with a coefficient under 0.05 eV Å.", "The remaining notes are on the crystal's structure and ground state.", "Learned potentials relaxed some other structures of this formula and put them higher, and DFT didn't calculate them, so one may still be lower."]}, "run_times": {"this_property": ["r²SCAN+SOC single point with band energies (16 atoms, 72 k-points, with a search for the band edges): 4.6 min on 16 vCPUs (AMD EPYC)."]}}